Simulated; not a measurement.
{"fragment": "H", "formula": "H", "covered_by": "iPr-dad*, 1 in the cell, or 0.7 a nm²", "abbreviations": {"iPr-dad": "1,4-diisopropyl-1,4-diazabutadiene, C8H16N2"}, "face": "CoSi₂(111)", "about": "Part of a network of reactions for the thermal atomic layer deposition of CoSi2 on itself. The slab was cut from the crystal at rev-vdW-DF2's lattice (a = 5.349 Å), and is 10.7 Å thick, with its lowest 50% of atoms held and Si outermost. In rev-vdW-DF2 it had the lowest surface energy of 18 endings of 9 low-index faces that aren't polar, each in its smallest cell, at chemical potentials midway between those of the film's equilibria with its two neighbouring solids. In rev-vdW-DF2's tests of this slab with Cl, CO and an adatom, a finer k-mesh than the energies' moved an energy of adsorption by up to 0.02 eV (1.6%), a wider cell (where the site was the same) by 0.01 eV (1.2%), and more held layers by 0.09 eV (7.5%), where the percentages are of those energies' mean size.", "method": "Plane-wave PAW DFT in our DFT code. rev-vdW-DF2 made the structures and vibrations, from starts that learned potentials proposed, and r²SCAN+rVV10, optB88-vdW and RPBE are single points on those structures. optB88-vdW is close kin to rev-vdW-DF2, so their agreement shows little. RPBE has no dispersion, so it binds large fragments too weakly, to the slab and to each other. A star marks what is adsorbed. Energies are electronic, with no zero-point energy unless they say so. PET-MAD ran with D3 dispersion. The slab is Co48Si96, with its lowest 72 atoms held, in a cell of 1.49 nm² by 27.5 Å, with a dipole correction. Its k-mesh is 2×2 shifted for structures and 3×3 shifted for energies, which are extrapolated from a Gaussian smearing of 0.2 eV. Each energy had a search for lower electronic states. rev-vdW-DF2's also tested for a magnet, and the other methods have spin only where it found one. In a bond or a structure the slab's atoms are marked (s) and the layer's (l), and z is from the slab's highest atom under the layer alone. Atoms count as bonded within 1.22 times the sum of their covalent radii plus 0.1 Å, and hollows of different stacking aren't told apart. Wavenumbers are with the slab held still, so by the reduced mass the stretch of a bond to one of its atoms is too low, by up to about half where that atom is much the lighter. The layer is held still too, so the stretch of a heavy atom's bond to one of its light atoms can be several times too low. The layer's copies are spectators, and whatever the equation names is added to them. Every structure has that same count, which stay whole on the slab but are arranged anew, and its energy is taken against the layer alone, as its own search arranged it, which needn't be the lowest way. What is added can squeeze the spectators into the rest of a small cell, which can cost more than on a wide face at this coverage. Only a metal atom that is added, bare or in a complex, may bond to spectators, and not if one of its ligands is their like. Any other bond to one counts as another species, and so as another step. Whether such a layer would form, or last at a process's temperature, isn't tested here.", "the_layer_alone_in_rev-vdW-DF2": {"copies_by_their_bonds": {"N to 1 Co and 1 Si (×2)": 1}}, "known_errors": ["Against 9 binding energies of H, O and small molecules on Ru, Rh and Ir, derived from measurements, the mean absolute error was 0.33 eV (29% of the mean size) in rev-vdW-DF2, 0.49 (43%) in r²SCAN+rVV10, 0.33 (29%) in optB88-vdW and 0.29 (25%) in RPBE. In rev-vdW-DF2, all of them were too strong. RPBE's error is mostly that of NH₃ and two alkanes, which it binds too weakly or not at all. In rev-vdW-DF2, 7 differences between them of over 0.2 eV (0.61 on average) were 25% off, and 100% had the right sign. So rev-vdW-DF2 missed our pass mark (0.2 eV and 25%, with differences under 50% off and 85% right in sign). Trends between faces are barely tested. No measured case had a halogen, a precursor or a large ligand, or was on Mo or a compound.", "That check is of clean faces. Among spectators only two values were checked, water's binding among O on Ru and CO's barrier to burning among O on Rh (with 0.44 of a layer, against the measured 0.5), and the mean absolute error was 0.18 eV (20% of the mean size) in rev-vdW-DF2, 0.33 (37%) in r²SCAN+rVV10, 0.18 (21%) in optB88-vdW and 0.27 (30%) in RPBE. These are too few for a pass.", "A lower arrangement may exist. A fragment that is no step's reactant has seldom had such a start.", "Of 161 random states and tops on covered faces, a search twice as long from another seed found one lower by over 0.1 eV for 29 (18%), by 1.12 eV at most, and only a higher one for 25. It found one for 1 of the 2 that had none.", "In 14 random cases with no spin in the narrower cells, VASP's r²SCAN+rVV10 gave the saddles' heights over their two ends within 0.008 eV of this program's on average (1.0% of their mean size), and 0.04 eV at worst."], "search": "The learned potential PET-MAD relaxed 68 starts, and then 32 changes to the lowest. Some were set aside, as a spectator broke up (3 starts). Another learned potential relaxed the lowest again. DFT relaxed 4 of the proposed structures.", "reaction": "0.5 H2(g) → H*", "its_energy_eV": {"covered": {"rev-vdW-DF2": -0.34, "r²SCAN+rVV10": -0.51, "optB88-vdW": -0.28, "RPBE": -0.23, "range": "0.28 eV, 82% of their mean size (0.23 eV without RPBE)", "signs": "agree"}, "clean": {"rev-vdW-DF2": -0.35, "r²SCAN+rVV10": -0.5, "optB88-vdW": -0.31, "RPBE": -0.27}}, "rise_from_the_clean_face_eV": {"rev-vdW-DF2": 0.02, "r²SCAN+rVV10": -0.01, "optB88-vdW": 0.03, "RPBE": 0.04, "range": "0.05 eV, of values near zero (0.04 eV without RPBE)", "signs": "too near zero to tell"}, "in_rev-vdW-DF2": {"bonded": "H to 1 Co and 1 Si", "bonded_on_the_clean_face": "H to 1 Co and 1 Si", "bonds_to_the_slab_Å": {"H1–Co(s)": [1.6], "H1–Si(s)": [1.75]}, "bader_charge_e": -0.39, "work_function_eV": {"the_layer_alone": 4.18, "with_it": 4.14}, "wavenumbers_cm-1": "458 815 1516", "to_the_nearest_spectators_Å": ["H1–C(l) 3.03"], "structure_Å": "H1 0.00 0.00 0.80; Co(s) -0.31 0.62 -0.65; Si(s) 0.82 -1.31 -0.03; C(l) -1.83 2.04 2.09"}, "notes": ["Some of the clean face's values are from a cell of another width."], "run_times": ["a search for a fragment's layers with the learned potential PET-MAD (274 atoms): 5,647 s on 16 vCPUs (AMD EPYC).", "anneals by molecular dynamics, and relaxations with a learned potential, and not DFT (170 atoms): 119 s on one shared H100.", "relaxations with a learned potential, and not DFT, 2 runs (170 to 171 atoms): 2 s each on one shared H100.", "rev-vdW-DF2 relaxation of a slab in our DFT code, 9 runs (170 to 171 atoms): 156 to 687 s each on 16 vCPUs (AMD EPYC).", "rev-vdW-DF2 single point on a slab in our DFT code, with a search for lower electronic states, 4 runs (170 to 171 atoms): 102 to 1,399 s each on 16 vCPUs (AMD EPYC, Intel Xeon).", "a search for a fragment's poses with the learned potential PET-MAD (145 atoms): 85 s on 16 vCPUs (AMD EPYC).", "a search for a fragment's poses among spectators with the learned potential PET-MAD (171 atoms): 525 s on 16 vCPUs (Intel Xeon).", "r²SCAN+rVV10 single point on a slab in our DFT code, with a search for lower electronic states, 2 runs (170 to 171 atoms): 249 to 453 s each on 16 vCPUs (AMD EPYC, Intel Xeon).", "optB88-vdW single point on a slab in our DFT code, with a search for lower electronic states, 2 runs (170 to 171 atoms): 127 to 130 s each on 16 vCPUs (AMD EPYC, Intel Xeon).", "RPBE single point on a slab in our DFT code, with a search for lower electronic states, 2 runs (170 to 171 atoms): 61 to 69 s each on 16 vCPUs (AMD EPYC).", "rev-vdW-DF2 force constants of an adsorbate by finite differences in our DFT code (171 atoms): 293 s on 16 vCPUs (AMD EPYC)."]}